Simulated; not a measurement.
{"formula": "Ba5Au2Zn", "space_group": "I4/mcm", "property": "magnetic moments under pressure", "method": {"name": "r²SCAN, from cells of slightly less and more volume with the shape and atoms relaxed, at 0 K", "program": "dft", "known_error": "In our tests of r²SCAN on three strongly magnetic metals, the net moment's fall with pressure was within 12% of the measured one in two of them, but three times too small in YFe₂, and in 29 crystals whose d ln m/d ln V was 1 or more, another meta-GGA found no magnetic order in half, and typically differed by a factor of two in the rest."}, "notes": ["The values leave out spin–orbit coupling.", "The remaining notes are on the crystal's structure and ground state.", "r²SCAN can give a metal moments that are too large, or that the real one lacks, and can choose the wrong order."], "caution": "Some of these results are doubtful; see the notes after them.", "values": {"log_moment_slope_with_log_volume": null, "hydrostatic_bulk_modulus_GPa": 19.9}, "structure": {"cell": {"a": 8.862, "c": 16.21}, "sites": [["Ba", "4c", 0, 0, 0], ["Ba", "16l", 0.1688, 0.6688, 0.1389], ["Au", "8h", 0.3757, 0.8757, 0], ["Zn", "4a", 0, 0, 0.25]], "relaxed_in": "r²SCAN", "starting_structure": "a calculated one from the Alexandria database"}, "ground_state": {"method": "r²SCAN", "program": "dft", "energy_above_hull_meV_per_atom": 27, "magnetic_order": "ferromagnetic"}, "notes_on_the_results": {"notes": ["With 2% less and more volume (steps of 0.02 in ln V), and the shape and atoms relaxed, in the same magnetic order, the pressure changes by +0.42 and −0.38 GPa, which is a bulk modulus of 19.9 GPa. Each 1% of volume changes a by 0.32% and c by 0.36%.", "The integral of the spin density's size, which is 0.17 μB per atom, changes by +0.02% when squeezed and by +1.13% when stretched. Those make no single slope, as where the spin state changes. The squeezed side alone gives a d ln m/d ln V of −0.01 and the stretched side 0.57, and neither counts as a result."]}, "run_times": {"this_property": ["r²SCAN relaxation in a fixed cell, 7 runs (16 atoms, 147 k-points, spin-polarised): from 54 s (4 steps) to 3.4 min (3 steps) on 16 vCPUs, summing to 11 min."]}}